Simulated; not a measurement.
{"formula": "Nb6VFe", "space_group": "I4/mmm", "property": "plasma frequency and Fermi velocity", "method": {"name": "r²SCAN", "program": "The DFT code and BoltzTraP2 26.3.1", "known_error": "In our tests on 28 metals, its plasma frequencies missed the measured ones by 13% in the median and were mostly too high, most of all in the magnets Fe and FeSn, at 1.7 and 2.6 times the measured."}, "notes": ["BoltzTraP2 interpolated the bands from 915 irreducible k-points. The sums over the Fermi surface are at 300 K, without spin–orbit coupling. The plasma frequency is Drude's, unscreened. All electrons are taken to have one mean free path λ, which isn't calculated. Correlations that make electrons heavier are left out.", "These are the figures of the magnetic order that is given, and can change much with that order.", "The remaining notes are on the crystal's structure and ground state.", "r²SCAN puts the magnetic metals Cr, Fe and Co too low in energy beside many of their compounds, so one that has been made can seem unstable, most of all where that element is among its competing phases.", "r²SCAN can give a metal moments that are too large, or that the real one lacks, and can choose the wrong order."], "structure": {"cell": {"a": 4.563, "c": 12.783}, "sites": [["Nb", "4e", 0, 0, 0.2465], ["Nb", "8g", 0, 0.5, 0.1196], ["V", "2a", 0, 0, 0], ["Fe", "2b", 0, 0, 0.5]], "relaxed_in": "r²SCAN", "starting_structure": "a calculated one from the Alexandria database"}, "values": {"plasma_frequency_eV": 4.52, "rms_fermi_velocity_1e5_m_per_s": 3.88, "resistivity_times_mean_free_path_1e-16_ohm_m2": 10.1, "lowest_plasma_frequency_eV": 3.01, "highest_plasma_frequency_eV": 5.11, "resistivity_times_mean_free_path_along_best_axis_1e-16_ohm_m2": 8.0, "resistivity_times_mean_free_path_along_worst_axis_1e-16_ohm_m2": 21.4}, "ground_state": {"method": "r²SCAN", "program": "dft", "energy_above_hull_meV_per_atom": 78, "magnetic_order": "antiferromagnetic"}, "notes_on_the_results": {"notes": ["The plasma frequency is 5.11 eV in the ab plane and 3.01 along c, with a root mean square of 4.52. On their own k-mesh, these sums have 0.87 states per eV and atom at the Fermi level.", "The resistivity times λ is 8.00 × 10⁻¹⁶ Ω m² in the ab plane and 21.4 along c, with a harmonic mean of 10.1."]}, "run_times": {"this_property": ["r²SCAN single point with band energies, 9 runs (16 atoms, 400 k-points, spin-polarised): from 45 s (bands at 60 k-points) to 78 s (bands at 305 k-points) on 16 vCPUs (AMD EPYC), summing to 9.6 min.", "BoltzTraP2, band interpolation and Boltzmann transport, 4 runs (16 atoms): from 6 s (30 bands, 60 irreducible k-points) to 10 s (32 bands, 915 irreducible k-points) on 4 vCPUs (AMD EPYC), summing to 33 s.", "Together these used 2.6 vCPU-hours."]}}